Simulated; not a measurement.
{"material": "amorphous Hf₄₂Ti₃₁Al₁₅Zr₁₂ oxide", "nominal_atomic_percent": {"Al": 5.13, "Hf": 14.36, "O": 65.81, "Ti": 10.6, "Zr": 4.1}, "how_its_cells_were_made": "The learned potential PET-MAD-S 1.6 cooled 6 melts of about 100 atoms (starting temperature 3900 to 4400 K) at 85 to 97 K/ps, with its pressure corrected to DFT's, to 45% of their starting temperature, and then to 300 K in a few ps. VASP, in r²SCAN+rVV10 without spin, then relaxed each glass's atoms and volume at 0 K. Springs kept the hot anions from pairing. So fast a quench leaves more disorder than a real glass has, and the composition may really crystallise or unmix.", "cell": "Number 3 of 6. One cell's values scatter about the glass's.", "atoms_in_the_cell": {"Al": 6, "Hf": 14, "O": 67, "Ti": 11, "Zr": 4}, "structure": {"method": "A learned potential's quench, last relaxed in r²SCAN+rVV10 by our DFT code.", "cubic_cell_side_angstrom": 10.554, "positions_angstrom": {"Al": [[7.99, 5.71, 5.95], [2.39, 6.38, 8.15], [2.9, 2.58, 1.45], [6.46, 1.57, 3.64], [8.62, 2.43, 5.63], [8.38, 6.24, 9.16]], "Hf": [[3.65, 8.86, 5.98], [7.38, 3.37, 8.61], [10.41, 8.4, 9.72], [6.29, 3.28, 1.18], [0.79, 4.3, 5.54], [5.6, 6.65, 7.51], [10.03, 3.48, 0.39], [10.4, 1.73, 3.46], [3.49, 8.39, 10.54], [3.29, 1.58, 4.78], [4.25, 5.15, 0.03], [1.09, 0.24, 1.06], [5.43, 4.22, 5.11], [7.79, 9.12, 7.68]], "O": [[6.34, 10.48, 8.43], [3.4, 8.06, 4.09], [9.72, 7.11, 8.3], [1.68, 5.01, 3.89], [8.57, 8.57, 3.4], [0.68, 10.49, 3.05], [7.65, 4.05, 5.25], [9.93, 3.66, 4.0], [7.67, 9.99, 0.95], [6.19, 10.31, 3.77], [1.07, 2.33, 1.85], [3.73, 9.76, 9.03], [8.3, 3.45, 1.57], [4.33, 5.39, 3.96], [9.82, 3.31, 6.68], [5.11, 4.66, 7.15], [0.9, 0.98, 7.3], [5.55, 2.01, 5.11], [8.97, 7.13, 0.12], [9.85, 9.37, 6.96], [4.42, 2.92, 0.34], [0.58, 8.57, 4.88], [3.11, 1.7, 8.52], [4.25, 0.27, 6.38], [8.28, 5.89, 3.03], [8.2, 1.89, 3.88], [2.41, 10.26, 4.8], [0.9, 7.31, 2.69], [9.82, 0.95, 5.33], [3.12, 4.88, 8.83], [5.62, 8.41, 6.39], [2.42, 9.22, 1.61], [7.61, 5.31, 7.67], [8.22, 7.62, 6.12], [6.86, 1.89, 10.17], [7.3, 10.24, 6.03], [0.92, 3.03, 9.7], [2.71, 4.37, 1.23], [7.49, 2.13, 6.95], [1.04, 10.15, 9.63], [6.31, 6.17, 5.44], [9.1, 2.15, 9.1], [3.4, 6.75, 1.42], [5.56, 5.33, 1.6], [1.3, 6.04, 6.81], [4.95, 9.72, 0.59], [7.06, 7.51, 8.68], [1.8, 7.47, 9.49], [9.72, 5.71, 5.49], [6.15, 4.45, 9.9], [8.88, 4.58, 9.68], [6.32, 3.52, 3.23], [3.64, 2.09, 2.98], [9.7, 1.26, 0.9], [6.07, 1.32, 1.91], [8.92, 9.81, 9.24], [3.6, 3.36, 5.79], [0.06, 5.15, 1.44], [2.88, 1.03, 0.48], [3.63, 7.16, 7.17], [1.92, 9.21, 7.09], [10.39, 9.01, 1.03], [1.39, 2.31, 4.72], [1.68, 3.5, 7.25], [5.32, 2.33, 8.14], [4.58, 6.94, 9.62], [5.94, 8.02, 2.8]], "Ti": [[4.77, 6.57, 2.74], [1.65, 5.58, 2.25], [8.24, 4.16, 3.35], [0.46, 10.26, 5.88], [6.03, 0.88, 6.82], [1.86, 8.87, 3.39], [6.19, 9.9, 1.9], [2.23, 0.04, 8.32], [0.29, 2.55, 8.07], [8.38, 0.68, 10.31], [3.62, 3.42, 7.67]], "Zr": [[4.71, 1.03, 9.8], [7.02, 8.57, 4.6], [9.47, 7.36, 2.09], [10.39, 7.39, 6.33]]}}, "density": {"method": "The volume that VASP's r²SCAN+rVV10 gave after the learned potential's quench.", "known_error": "It was 4% from the measured density (root mean square) in 45 oxide glasses and dense films.", "g_per_cm3": 6.53}, "thermal_conductivity": {"method": "Calculated by the harmonic theory of Allen and Feldman, in r²SCAN+rVV10 without spin, by our plane-wave PAW DFT code. That relaxed the cell's atoms again at its volume, to 0.003 eV/Å, and found its force constants by perturbation theory, at 500 eV and Γ. They were interpolated to 4×4×4 wavevectors, with the long-ranged forces of the Born charges. A mode's diffusivity sums its couplings to the others by the heat flux, and we gave that sum's delta function a Gaussian's standard deviation of 1.2 meV, which is four spacings of the lower half of the modes. The modes have Bose–Einstein statistics, and the structure is frozen at every temperature. Anharmonicity, the long free paths of sound waves, any electrons' heat and a film's interfaces are left out.", "known_error": "It usually reads low, and it failed its check on films. For about 55 bulk oxide glasses at room temperature, it gave a median 0.8 of the measured value, and 0.65 to 1.1 for eight in ten. About a quarter of those were measured as diffusivities, which we multiplied by our own heat capacities. For 19 oxide and nitride films the median was 0.8 too, but that range was 0.5 to 1.6, and it predicted the changes between one laboratory's films no better than assuming none. In–Zn and In–Ga–Zn oxides read 0.45 to 0.75, and no oxide of Hf or Zr could be checked. Other temperatures are nearly unchecked, and the cold values can be much lower still, as Si₃N₄'s was at 100 K.", "at_300_k_w_per_m_k": 0.958, "along_x_y_and_z_at_300_k_w_per_m_k": [0.941, 0.971, 0.963], "by_temperature_w_per_m_k": {"100 K": 0.401, "150 K": 0.598, "200 K": 0.754, "250 K": 0.872, "300 K": 0.958, "400 K": 1.07, "500 K": 1.13, "600 K": 1.17}}, "dielectric_response": {"method": "Perturbation theory in r²SCAN+rVV10 by our DFT code, on a shifted 2×2×2 mesh, with the ions' part from the harmonic modes at Γ. One soft mode can dominate that part in a cell.", "known_error": "These weren't themselves checked against measurements. In 356 oxide cells both constants were a median 2% above those of a method in VASP, whose static constant erred by about 25% against measured oxides. That one was 1.6 to 1.8 times too high for five of nine films with much La or Zr, and only 0.4 to 0.6 of the four highest measured constants, those of Nb₂O₅, SrTa₂O₆, LaLuO₃ and a bismuth borate.", "electronic_dielectric_constant": 4.62, "static_dielectric_constant": 19.4, "mean_born_charges_e": {"Al": 3.17, "Hf": 5.09, "O": -2.46, "Ti": 4.9, "Zr": 5.21}}, "run_times": ["r²SCAN+rVV10 relaxation, perturbation theory with a field and Allen–Feldman sums in our DFT code (102 atoms): 715 s on 16 vCPUs (AMD EPYC)."]}